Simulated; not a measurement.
{"title": "SbCl₃(g) → SbCl₂* + Cl*, at the two atoms of one dimer (bare Si and bare Si) on otherwise Cl-covered Si(001)-2×1", "sort": "dissociative adsorption", "process": "epitaxy on Si from the vapour, or its doping, pretreatment or contamination", "equation": "SbCl₃(g) → SbCl₂* + Cl*", "surface": "Cl-covered Si(001)-2×1: rows of dimers, eight to a cell. Each dangling bond bears Cl, except at the reacting site. The site is the two atoms of one dimer (Si and Si), which are bare. What it costs to uncover a site isn't counted. In the equation, * marks a group on the surface.", "molecules": ["antimony trichloride"], "series": [{"series": "dissociative adsorption, as the reaction changes (crystal: Si; face: (001)-2×1; cover of the other sites: Cl; at the two atoms of one dimer (bare Si and bare Si))", "what_changes": "the reaction", "here": "SbCl₃(g) → SbCl₂* + Cl*"}, {"series": "dissociative adsorption, as the cover of the other sites changes (reaction: SbCl₃(g) → SbCl₂* + Cl*; crystal: Si; face: (001)-2×1; at the two atoms of one dimer (bare Si and bare Si))", "what_changes": "the cover of the other sites", "here": "Cl"}], "method": {"slab": "The slab has 7 atomic layers, and was built at the bulk's r²SCAN+rVV10 lattice constants. Its lowest two layers are held, as is the underside's ending of H. The top's reconstruction and cover were chosen, and weren't tested against others. For this record DFT relaxed all but the 64 held atoms of the slab's 158 (Si₁₁₂H₃₂Cl₁₄), in a periodic cell of 15.37 by 15.37 Å at 90° (2.36 nm²) that is 27.5 Å high.", "dft": "Plane-wave PAW DFT in our DFT code, with a cutoff of 510 eV (around which the plane waves fade out), the single k-point (0.25, 0.25), Gaussian smearing of 0.02 eV and a dipole correction. Each gas is one molecule in a box, at the same cutoff. Structures were converged on r²SCAN+rVV10's own forces, to 0.03 eV/Å unless a doubt says otherwise, by our optimiser, in which a learned potential only chooses the next point. Each energy is then a single point with a search for lower electronic states, magnetic ones included. The values in HSE06-D3(BJ), rev-vdW-DF2 and RPBE are such single points on r²SCAN+rVV10's structures, and not those methods' own minima or saddles. RPBE has no dispersion term, so can put a state that dispersion binds, as it does a large adsorbed molecule, far too high.", "search": "Paths were searched with the potential PET-MAD (PET-MAD-S 1.6, learned from r²SCAN without spin), with D3(BJ) added. From 2 choices of reacting atoms it relaxed 80 poses with the bonds half made, tried to climb from 16 of them to saddles, and drove the bonds from 10 other starts, and found 6 paths, repeats included. One of the lowest paths was then tried in DFT. A lower path, or another reaction altogether, may exist. Any barrier between the gas and the path's start wasn't searched for in DFT.", "clusters": "A value “on a cluster” is the slab's in HSE06-D3(BJ), plus the named method's less HSE06-D3(BJ)'s on H12Cl3SbSi9, which is cut from each structure around the reacting atoms, with H on its 12 cut bonds. A gas is its own cluster. Those runs are our DFT code's, all-electron and scalar-relativistic, with the functionals in x2c-TZVPPall with added diffuse functions, and with no counterpoise correction. Whatever the cluster leaves out, such as most of a molecule's binding by dispersion, stays the hybrid's. As a test of the cut, the change from r²SCAN+rVV10 to HSE06-D3(BJ) in the reaction energy differs by 0.11 eV between cluster and slab, or 4% of that value.", "zero_point_terms": "They are harmonic, from the vibrations of 10 atoms at and around the reacting bonds, with all the others held. Each is for r²SCAN+rVV10's own states, and needn't suit a method whose value is between others."}, "known_errors": ["This sort of step missed our check against measurements. Against 3 measured activation energies of hydrides' and HCl's sticking on Si(001) and Ge(001), with zero-point terms added and the lowest of our mechanisms for each, r²SCAN+rVV10 was off by 0.33 eV on average (98% of their mean size), and too low in each. On the same structures the error was 0.26 eV (77%) in HSE06-D3(BJ), 0.21 eV (62%) in rev-vdW-DF2, 0.19 eV (57%) in RPBE. An apparent activation energy of sticking is only a rough measure of the saddle's energy from the gas.", "In 94 random steps of this kind, a second search with two to four times the tries found a path more than 0.1 eV lower, or one with no barrier, in 6, where barriers averaged 1.0 eV. Six slower ones hadn't ended, and neither search can find a mechanism that wasn't among its routes.", "On our structures, mostly of non-metals, VASP's single points repeated 133 of r²SCAN+rVV10's barriers to 0.008 eV on average (1% of their mean size), and 159 reaction energies to 0.012 eV (1%). A finer k-mesh moved such values by under 0.01 eV on average (under 1%), and by 0.17 eV at most.", "Energies are electronic ones, extrapolated to no smearing, with no zero-point, thermal or entropy terms and no spin–orbit coupling. They hold for this slab and coverage, and the slab's size wasn't varied for this case."], "reacting_bonds": {"site_and_mechanism": "SbCl₂ goes to a surface Si atom and Cl to the other", "bonds_to_form": ["Sb159–Si11", "Cl160–Si12"], "bonds_to_break": ["Sb159–Cl160"]}, "outcome": "No barrier was found along this path. DFT followed it downhill to the reacted state. It starts 0.35 eV below the reactants apart, with the gas's nearest atom 4.0 Å from one of the surface's. The gas can also stay whole, as the adsorbed complex, and the barrier from that is unknown.", "values": [{"quantity": "barrier from the path's start to its end", "definition": "No saddle was found, in r²SCAN+rVV10. The other methods didn't test that.", "eV": {"r²SCAN+rVV10": 0.0}}, {"quantity": "adsorption energy", "definition": "The energy of the adsorbed complex less that of the reactants apart. It's negative where the gas binds, before it reacts. Only places near the reacting sites were searched.", "eV": {"r²SCAN+rVV10": -0.45, "HSE06-D3(BJ)": -0.64, "rev-vdW-DF2": -0.4, "RPBE": 0.33, "ωB97M-V on a cluster": -0.54}, "agreement": "The slab's 3 methods with dispersion agree on the sign, and span 0.24 eV, or 53% of r²SCAN+rVV10's value. RPBE, without dispersion, has the opposite sign to r²SCAN+rVV10.", "zero_point_term_to_add_eV": {"r²SCAN+rVV10": 0.01}}, {"quantity": "reaction energy", "definition": "The energy of the path's end less that of the reactants apart. It's negative where the step releases energy. The product is the minimum in which this path ends, and may not be the lowest.", "eV": {"r²SCAN+rVV10": -2.62, "HSE06-D3(BJ)": -2.89, "rev-vdW-DF2": -2.36, "RPBE": -0.97, "ωB97M-V on a cluster": -2.82}, "agreement": "The slab's 3 methods with dispersion agree on the sign, and span 0.53 eV, or 20% of r²SCAN+rVV10's value. RPBE, without dispersion, has the same sign as r²SCAN+rVV10.", "zero_point_term_to_add_eV": {"r²SCAN+rVV10": 0.05}}], "notes": ["HSE06-D3(BJ)'s values, and those on a cluster that build on them, are less sure, since the program warned of the surface before the step and the adsorbed complex (dispersion reference change)."], "states": {"about": "All of these are r²SCAN+rVV10's, unless a key names another method. An atom's number is its place in the cell, and a bonded neighbour is any atom within about 1.3 times the sum of the covalent radii, which at a saddle can be a mere contact. Energies count from the surface before the step, with any arriving gas far away. Bader's charges are left out where their basins were doubtful, and on a slab with covalent bonds between like atoms, where their signs can mislead. Löwdin's are on another scale, and are too positive by the electrons that their orbitals miss, as their mean shows. A slab's gap and edges are those of the whole thin slab at its k-points, surface states and underside included, so they aren't the material's own. Those points omit Γ, so they can overstate even the slab's gap, and serve only to compare states. Where a molecule has no bound empty level, its LUMO is a state of its box. The dipole is the whole cell's, and is positive where its positive end is on top.", "in_order": [{"state": "the surface before the step", "is": "a minimum", "bonded_neighbours_Å": {"Si11": "Si12 2.30, Si27 2.38, Si23 2.38", "Si12": "Si11 2.30, Si28 2.33, Si24 2.33"}, "loewdin_charges_e": {"Si11": -0.08, "Si12": 0.24, "mean of all atoms": 0.04}, "gap_eV": {"r²SCAN+rVV10": 1.18, "HSE06-D3(BJ)": 1.57}, "band_edges_from_the_vacuum_eV": {"r²SCAN+rVV10": {"highest_filled": -6.08, "lowest_empty": -4.9}, "HSE06-D3(BJ)": {"highest_filled": -6.34, "lowest_empty": -4.77}}, "dipole_e_Å": -1.12}, {"state": "the arriving gas", "is": "a molecule of SbCl₃", "lengths_Å": {"Sb159–Cl160": 2.34}, "bonded_neighbours_Å": {"Sb159": "Cl161 2.34, Cl160 2.34, Cl162 2.34", "Cl160": "Sb159 2.34"}, "loewdin_charges_e": {"Sb159": 1.09, "Cl160": -0.29, "mean of all atoms": 0.05}, "homo_lumo_gap_eV": {"r²SCAN+rVV10": 5.18, "HSE06-D3(BJ)": 5.82}}, {"state": "the adsorbed complex", "is": "a minimum off the path, the lowest that was found with the gas whole, which may lie at another site", "energy_eV": -0.45, "lengths_Å": {"Sb159–Cl160": 2.34, "Sb159–Cl153": 3.54, "Sb159–Cl152": 3.62}, "bonded_neighbours_Å": {"Cl152": "Si8 2.07", "Cl153": "Si9 2.07", "Sb159": "Cl161 2.34, Cl162 2.34, Cl160 2.34", "Cl160": "Sb159 2.34"}, "loewdin_charges_e": {"Cl152": -0.19, "Cl153": -0.2, "Sb159": 1.06, "Cl160": -0.28, "mean of all atoms": 0.04}, "gap_eV": {"r²SCAN+rVV10": 1.07, "HSE06-D3(BJ)": 1.44}, "dipole_e_Å": -1.46}, {"state": "the path's start", "is": "no minimum, but the point from which DFT's free relaxation began, as the potential's search placed it", "energy_eV": -0.35, "lengths_Å": {"Sb159–Si11": 4.25, "Cl160–Si12": 4.17, "Sb159–Cl160": 2.36}}, {"state": "the path's end", "is": "a minimum", "energy_eV": -2.62, "lengths_Å": {"Sb159–Si11": 2.64, "Cl160–Si12": 2.06, "Sb159–Cl160": 4.45}, "bonded_neighbours_Å": {"Si11": "Si23 2.36, Si27 2.36, Si12 2.41, Sb159 2.64", "Si12": "Cl160 2.06, Si24 2.35, Si28 2.36, Si11 2.41", "Sb159": "Cl161 2.35, Cl162 2.38, Si11 2.64", "Cl160": "Si12 2.06"}, "loewdin_charges_e": {"Si11": -0.03, "Si12": 0.39, "Sb159": 0.81, "Cl160": -0.19, "mean of all atoms": 0.04}, "gap_eV": {"r²SCAN+rVV10": 1.84, "HSE06-D3(BJ)": 2.31}, "dipole_e_Å": -1.09}]}, "structures": {"about": "Positions in Å of the reacting groups and the atoms that hold them, with the vacuum along +z. The slab is periodic in its plane, so two bonded atoms may be printed a cell apart. The minima and saddles are r²SCAN+rVV10's.", "the path's start": "Si11 8.24 7.69 15.25; Si12 10.45 7.69 14.58; Si23 7.80 5.83 13.81; Si24 11.43 5.74 13.77; Si27 7.80 9.54 13.81; Si28 11.43 9.64 13.77; Sb159 8.71 7.12 19.43; Cl160 10.84 7.87 18.73; Cl161 9.39 6.29 21.52; Cl162 7.92 9.19 20.21", "the path's end": "Si11 8.45 7.66 15.01; Si12 10.86 7.66 14.97; Si23 7.80 5.78 13.74; Si24 11.44 5.75 13.73; Si27 7.79 9.62 13.86; Si28 11.44 9.60 13.76; Sb159 7.27 7.54 17.37; Cl160 11.69 7.61 16.85; Cl161 8.85 8.81 18.56; Cl162 5.92 9.36 16.65"}, "run_times": ["relaxations with the learned potential PET-MAD and D3(BJ) (158 atoms): 107 s on 8 vCPUs (AMD EPYC).", "search for the step's paths with the learned potential PET-MAD and D3(BJ) (162 atoms): 5,977 s on 16 vCPUs (AMD EPYC).", "r²SCAN+rVV10 relaxation in our DFT code, with the learned potential PET-MAD choosing the steps, 3 runs (158 to 162 atoms): 74 to 965 s each on 16 vCPUs (AMD EPYC, Intel Xeon).", "r²SCAN+rVV10 single point in our DFT code, with a search for lower electronic states, 5 runs (158 to 162 atoms): 216 to 366 s each on 16 vCPUs (AMD EPYC, Intel Xeon).", "r²SCAN+rVV10 relaxation of a molecule in our DFT code, with the learned potential PET-MAD choosing the steps (4 atoms): 27 s on 8 vCPUs (Intel Xeon).", "r²SCAN+rVV10 single point of a molecule in our DFT code, with a search for lower electronic states (4 atoms): 29 s on 8 vCPUs (AMD EPYC).", "r²SCAN+rVV10 search for saddles and their ends in our DFT code, with the learned potential PET-MAD choosing the steps (162 atoms): 501 s on 16 vCPUs (AMD EPYC).", "rev-vdW-DF2 single point of a molecule in our DFT code, with a search for lower electronic states (4 atoms): 31 s on 8 vCPUs (Intel Xeon).", "RPBE single point of a molecule in our DFT code, with a search for lower electronic states (4 atoms): 16 s on 8 vCPUs (Intel Xeon).", "HSE06-D3(BJ) single point of a molecule in our DFT code, with a search for lower electronic states (4 atoms): 40 s on 8 vCPUs (Intel Xeon).", "rev-vdW-DF2 single point in our DFT code, with a search for lower electronic states (158 atoms): 73 s on 16 vCPUs (AMD EPYC).", "RPBE single point in our DFT code, with a search for lower electronic states (158 atoms): 59 s on 16 vCPUs (AMD EPYC).", "HSE06-D3(BJ) single point in our DFT code, with a search for lower electronic states (158 atoms): 27 s on one H200.", "rev-vdW-DF2 single points on 2 structures in our DFT code, with a search for lower electronic states (162 atoms): 190 s on 16 vCPUs (AMD EPYC).", "RPBE single points on 2 structures in our DFT code, with a search for lower electronic states (162 atoms): 187 s on 16 vCPUs (AMD EPYC).", "HSE06-D3(BJ) single points on 2 structures in our DFT code, with a search for lower electronic states (162 atoms): 52 s on one H100.", "r²SCAN+rVV10 force constants by finite differences in our DFT code, 3 runs (158 to 162 atoms): 429 to 1,778 s each on 16 vCPUs (AMD EPYC, AMD EPYC 9755).", "r²SCAN+rVV10 force constants by finite differences in our DFT code (4 atoms): 115 s on 8 vCPUs (Intel Xeon).", "single points of a molecule or a capped cluster in HSE06-D3(BJ), ωB97M-V, r²SCAN+rVV10, in a triple-zeta basis, in our DFT code, 4 runs (4 to 25 atoms): 8 to 86 s each on 8 vCPUs (AMD EPYC, AMD EPYC 9755, Intel Xeon)."]}